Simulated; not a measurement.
{"formula": "C9H12BNO4", "space_group": "P2_1", "property": "band gap", "method": {"name": "HSE06, without phonons or spin–orbit coupling, but for the values that name the coupling", "program": "dft", "known_error": "In our tests on crystals of molecules or rare-gas atoms, HSE06's gap was 2 to 4.6 eV narrower than our G₀W₀'s and 3.8 narrower than one measured band gap, though 0.3 above one edge of absorption."}, "notes": ["HSE06's band edges were sought on its k-mesh, at points where the ground state's bands lie at or near their edges, and where its own levels pointed to a narrower gap. So a place that symmetry doesn't fix is usually taken from those bands, and is only rough.", "Coordinates of k are in the reciprocal axes of the conventional cell."], "values": {"band_gap_eV": 4.75, "gap_type": "indirect", "valence_top_at": "zone-boundary point k = (0.5, 0, 0)", "conduction_bottom_at": "near k = (0.28, 0, 0.12)", "least_direct_gap_eV": 4.83, "least_direct_gap_at": "near k = (0.43, 0, 0.17)", "band_gap_with_spin_orbit_eV": 4.75}, "structure": {"cell": {"a": 5.253, "b": 7.122, "c": 12.051, "beta": 104.43}, "sites": [["C", "2a", 0.028, 0, 0.1178], ["C", "2a", 0.047, 0.0477, 0.4921], ["C", "2a", 0.0658, 0.9974, 0.0078], ["C", "2a", 0.1042, 0.0904, 0.376], ["C", "2a", 0.1586, 0.9016, 0.3259], ["C", "2a", 0.2044, 0.9102, 0.2081], ["C", "2a", 0.2826, 0.9058, 0.984], ["C", "2a", 0.4227, 0.8218, 0.1859], ["C", "2a", 0.4603, 0.8201, 0.0758], ["H", "2a", -0.0107, 0.8113, 0.3242], ["H", "2a", 0.0651, 0.6604, 0.6791], ["H", "2a", 0.0751, 0.5663, 0.0615], ["H", "2a", 0.1442, 0.5687, 0.8669], ["H", "2a", 0.1653, 0.993, 0.6983], ["H", "2a", 0.2985, 0.3424, 0.43], ["H", "2a", 0.3275, 0.8354, 0.3843], ["H", "2a", 0.3666, 0.2502, 0.9374], ["H", "2a", 0.3654, 0.2565, 0.311], ["H", "2a", 0.3557, 0.253, 0.1109], ["H", "2a", 0.4395, 0.2514, 0.7446], ["H", "2a", 0.5046, 0.1553, 0.4356], ["B", "2a", 0.312, 0.9019, 0.8576], ["O", "2a", 0.1243, 0.9849, 0.7748], ["O", "2a", 0.1904, 0.5189, 0.509], ["O", "2a", 0.2415, 0.0324, 0.5765], ["O", "2a", 0.4827, 0.3119, 0.1731], ["N", "2a", 0.3339, 0.2192, 0.3892]], "relaxed_in": "r²SCAN+rVV10", "starting_structure": "a measured one from the Crystallography Open Database"}, "ground_state": {"method": "r²SCAN+rVV10", "program": "dft", "energy_above_hull_meV_per_atom": 143, "band_gap_eV": 4.02, "magnetic_order": "none"}, "notes_on_the_results": {"notes": ["At their nearest, the two edges' k-points lie 0.26 Å⁻¹ apart.", "Spin–orbit coupling doesn't change the gap in r²SCAN on this structure, and so is taken not to change HSE06's.", "The remaining notes are on the crystal's structure and ground state.", "Its volume ends 6% smaller than in the measured structure from which it began. The calculation leaves out thermal and zero-point expansion."]}, "run_times": {"this_property": ["HSE06 single point with band energies (54 atoms, 16 k-points, bands at 7 k-points): 46 s on 16 vCPUs (Intel Xeon).", "r²SCAN single point, 2 runs (54 atoms): 9 s (24 k-points) and 14 s (96 k-points) on 16 vCPUs.", "r²SCAN single point with band energies, 3 runs (54 atoms, 24 k-points): from 9 s (bands at 21 k-points) to 26 s (bands at 76 k-points) on 16 vCPUs (AMD EPYC), summing to 45 s.", "r²SCAN+SOC single point with band energies (54 atoms, 24 k-points, with a search for the band edges over many further k-points): 94 s on 16 vCPUs (AMD EPYC).", "Together these used 55 vCPU-minutes.", "Of these, the runs added for a study of the band edges with spin–orbit coupling (methods run: r²SCAN, r²SCAN+SOC) used 43 vCPU-minutes.", "A calculation may also rest on runs that weren't added for it."]}}